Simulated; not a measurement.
{"material": "PdSb with Pt on 1 of 10 Pd sites and In on 4 of 10 Sb sites", "family": "alloyed compounds of solder joints and wire bonds", "design": {"compound": "PdSb", "pad_additive": "Pt", "pad_percent": 10, "solder_additive": "In", "solder_percent": 40}, "formula": "Pd9PtSb6In4", "started_from": "a measured structure of the plain compound (Kim and Chao, Canadian Mineralogist 29, 401, 1991; Crystallography Open Database 1538673)", "space_group_of_that_start": "P6_3/mmc", "method": "r²SCAN, at 0 K, with the cell and atoms relaxed and without spin–orbit coupling", "check_against_measurements": {"summary": "For plain compounds the change of volume passed its check against diffraction, where differences between two missed by 1.6 percentage points (root mean square, 106 crystals), or 2.1 for those of Fe and Co (19). So did an additive's effect on it in alloys without Fe or Co, missing by 0.8 in 10 series. The heat was compared with calorimetry on 52 crystals, and on 11 additions, whose effects it missed by 3.7 kJ for each mole of atoms, against a bar of 2.5, and the energy above rivals is unchecked.", "properties": {"change of volume": {"bar": "missed, with an error in an additive's effect of 1.01 percentage points in alloys with Fe or Co, the only ones that missed, against a bar of 1 and 1.7 for predicting no change", "least_change_taken_as_resolved": "2.2 percentage points"}, "heat of reaction": {"bar": "missed, with an error in a change of 11 kJ for each mole of atoms, against a bar of 8 and 27 for predicting no change", "least_change_taken_as_resolved": "11.1 kJ/mol of atoms"}}}, "warnings": "The compound is in the lowest of the ordered structures that were tried, which isn't always the one that is known, and it may form only when hot or under pressure. Most measured compounds of Cu, Ni, Fe and Co give out more heat than is calculated, so a positive heat needn't mean that one doesn't form. The rivals are the elements and a list of binary compounds, calculated in the same way, with no solid solutions or ternary compounds. Phonons aren't tested.", "volume_change_on_forming_from_the_solid_elements_percent": -8.7, "heat_of_formation_kJ_per_mole_of_atoms": -48.7, "energy_above_its_rivals_kJ_per_mole_of_atoms": 0.99, "rivals_lowest_mixture_by_shares_of_the_atoms": {"Pd2In3": 0.139, "Pd5In3": 0.311, "PdSb": 0.4, "PtSb2": 0.15}, "largest_move_of_an_atom_on_relaxing_angstrom": 0.17, "largest_strain_of_the_cells_shape_percent": 0.4, "passes_the_test_of_stability": true, "test_of_stability": "On relaxing, no atom moves by over 0.6 Å and the cell's shape strains by at most 12%. The crystal also lies at most 5 kJ for each mole of atoms above its rivals, or, if the compound without additives already lies above its own rivals, at most 5 kJ more than that.", "volume_cubic_angstrom_per_atom": 20.281, "density_g_per_cm3": 9.591, "structure_before_relaxing": {"cell_angstrom": [[6.9529, 0.0, 0.0], [-0.0, 7.0932, 0.0], [-0.9225, -3.5466, 8.2738]], "symbols": ["Pd", "Pd", "In", "In", "Pd", "Pd", "In", "Sb", "Pd", "Pd", "Sb", "Sb", "Pd", "Pt", "In", "Sb", "Pd", "Pd", "Sb", "Sb"], "fractional_positions": [[0.8, 0.4, 0.8], [0.5, 0.5, 0.0], [0.45, 0.18333, 0.7], [0.15, 0.61667, 0.9], [0.6, 0.8, 0.6], [0.3, 0.9, 0.8], [0.25, 0.58333, 0.5], [0.95, 0.01667, 0.7], [0.0, 0.0, 0.0], [0.7, 0.1, 0.2], [0.65, 0.78333, 0.9], [0.35, 0.21667, 0.1], [0.4, 0.2, 0.4], [0.1, 0.3, 0.6], [0.05, 0.98333, 0.3], [0.75, 0.41667, 0.5], [0.2, 0.6, 0.2], [0.9, 0.7, 0.4], [0.85, 0.38333, 0.1], [0.55, 0.81667, 0.3]]}, "structure_after_relaxing": {"cell_angstrom": [[6.9313, -0.0167, 0.004], [-0.0171, 7.1012, 0.0013], [-0.9063, -3.5469, 8.2397]], "symbols": ["Pd", "Pd", "In", "In", "Pd", "Pd", "In", "Sb", "Pd", "Pd", "Sb", "Sb", "Pd", "Pt", "In", "Sb", "Pd", "Pd", "Sb", "Sb"], "fractional_positions": [[0.80269, 0.38662, 0.80155], [0.50736, 0.49865, 0.00672], [0.44178, 0.18677, 0.697], [0.15651, 0.61344, 0.89725], [0.60781, 0.80699, 0.60676], [0.31037, 0.90709, 0.80896], [0.24467, 0.59574, 0.50669], [0.96852, 0.01054, 0.6884], [-0.00662, -0.00728, -0.0093], [0.69804, 0.09544, 0.2009], [0.65081, 0.77307, 0.89952], [0.34302, 0.2185, 0.10171], [0.40046, 0.21505, 0.40047], [0.09354, 0.30224, 0.59433], [0.05536, 0.97993, 0.29458], [0.75161, 0.41784, 0.50269], [0.19891, 0.59669, 0.19878], [0.88665, 0.69707, 0.39081], [0.85503, 0.3787, 0.1018], [0.53344, 0.82684, 0.31033]]}, "additives_sites": "One ordered arrangement, the lowest that the learned potential PET-MAD found on relaxing candidates. It also gave the starting volume.", "run_times": ["search of arrangements with the learned potential PET-MAD (20 atoms): 76 s on 16 vCPUs (AMD EPYC).", "r²SCAN relaxation of the cell, 2 runs (20 atoms): 293 to 2,083 s each on 16 vCPUs (AMD EPYC, Intel Xeon).", "r²SCAN bands in the DFT code (20 atoms): 256 s on 16 vCPUs (Intel Xeon)."]}